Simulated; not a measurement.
{"formula": "LaPTe", "space_group": "Pnma", "property": "band gap under pressure", "method": {"name": "r²SCAN+rVV10, from cells of slightly less and more volume with the shape and atoms relaxed, at 0 K", "program": "dft", "known_error": "In our tests of r²SCAN on nine mostly stiff crystals without moments, the gap's dE/d ln V was on average 1.0 eV from the measured one and its dE/dP 7 meV per GPa, though a soft crystal's error per GPa can be many times that."}, "notes": ["The slopes leave out spin–orbit coupling, which can change them.", "The remaining notes are on the crystal's structure and ground state.", "Without spin–orbit coupling, a narrow gap in r²SCAN+rVV10 of a compound of Sb, Te, Hg or Tl can be too wide as well as too narrow."], "caution": "Some of these results are doubtful; see the notes after them.", "values": {"gap_slope_with_pressure_meV_per_GPa": -23.3, "gap_slope_with_log_volume_eV": 1.27, "least_direct_gap_slope_with_log_volume_eV": -0.15, "hydrostatic_bulk_modulus_GPa": 54.3}, "structure": {"cell": {"a": 6.116, "b": 5.981, "c": 18.394}, "sites": [["La", "4c", 0.0194, 0.25, 0.1192], ["La", "4c", 0.4775, 0.25, 0.863], ["P", "8d", 0.176, 0.0584, 0.5035], ["Te", "4c", 0.0183, 0.25, 0.3088], ["Te", "4c", 0.4807, 0.25, 0.6796]], "relaxed_in": "r²SCAN+rVV10", "starting_structure": "a calculated one from the Alexandria database"}, "ground_state": {"method": "r²SCAN+rVV10", "program": "dft", "energy_above_hull_meV_per_atom": 15, "band_gap_eV": 0.67, "band_gap_with_spin_orbit_eV": 0.6, "magnetic_order": "none"}, "notes_on_the_results": {"notes": ["With 2% less and more volume (steps of 0.02 in ln V), and the shape and atoms relaxed, the pressure changes by +1.14 and −1.03 GPa, which is a bulk modulus of 54.3 GPa. Each 1% of volume changes a by 0.30%, b by 0.28% and c by 0.42%.", "The r²SCAN+rVV10 gap changes by −24 meV when squeezed and by +26 meV when stretched, so dE/d ln V is 1.27 eV and dE/dP is −23.3 meV per GPa.", "The least direct gap changes by +4 meV when squeezed and by −2 meV when stretched, so its dE/d ln V is −0.15 eV and its dE/dP is 2.7 meV per GPa.", "A slope of under 1 eV in the volume is within the method's error, so even its sign is unsure.", "The remaining notes are on the crystal's structure and ground state.", "Learned potentials relaxed some other structures of this formula and put them higher, and DFT didn't calculate them, so one may still be lower."]}, "run_times": {"this_property": ["r²SCAN+rVV10 relaxation in a fixed cell, 6 runs (24 atoms, 72 k-points): from 19 s (3 steps) to 61 s (5 steps) on 16 vCPUs (AMD EPYC), summing to 3.9 min.", "r²SCAN+rVV10 single point with band energies, 3 runs (24 atoms, bands at 29 k-points): from 17 s (40 k-points) to 21 s (32 k-points) on 16 vCPUs, summing to 59 s.", "Together these used 78 vCPU-minutes."]}}